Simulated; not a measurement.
{"formula": "SrIrAl4", "space_group": "Cmcm", "property": "orbital make-up of the electronic states", "method": {"name": "r²SCAN, with Löwdin's projections of the states", "program": "our DFT code", "known_error": "In our tests on 61 crystals, our DFT code and VASP agreed within 0.05 eV on a centre and 1 point on a share nine times in ten, but another choice of orbitals often changes a share by 10 to 60% of itself, and typically moves a centre by 0.1 eV, or by 0.3 for an early metal's d and 0.7 for a metal's p."}, "notes": ["Our DFT code projects the states on free atoms' orbitals, made orthogonal by Löwdin's method, and our own script averages over energy, so counts and shares are approximate.", "A shell's centre is the mean energy of the middle 80% of its filled states, over all its element's atoms, and its marks are the means around their 10% and 90% points. Its count includes its share of the bonds, so a formally empty shell has one too.", "Energies are from the Fermi level, and states are counted down to −12 eV, or −17 for Al 3p. A shell may have gaps between its marks, so its centre is a mean and needn't be a level. Weight in a distant band can pull a mark far out, and the centre too.", "Densities of states are of both spins, and are converged to about 5%, except beside narrow peaks and in dips. Those at the Fermi level are averaged over about 0.1 eV, so beside a steep edge they take in its tail.", "The rest of the states lies in shells that aren't named, such as most elements' outer s, or in no orbital, as between the atoms. Most metals' empty p shells aren't projected on, so their neighbours' counts and shares take in part of that weight.", "The empty d shell of Sr is projected on for the shares, and not for the counts.", "The d shell of Sr is wide enough to take in part of the neighbours' states, so its weight at the Fermi level can be too high.", "These states are calculated without spin–orbit coupling, which would split Ir 5d."], "values": {"filled_shells": {"Ir 5d": {"electrons_per_atom": 8.3, "centre_eV": -3.08, "lower_mark_eV": -4.9, "upper_mark_eV": -1.3}, "Al 3p": {"electrons_per_atom": 2.2, "centre_eV": -2.87, "lower_mark_eV": -6.7, "upper_mark_eV": -0.4}}, "states_at_the_fermi_level_per_eV_per_atom": 0.39, "mean_states_per_eV_per_atom_in_ranges_from_the_fermi_level": {"−1.5 to 0 eV": 0.53, "−0.3 to 0 eV": 0.46, "0 to 0.3 eV": 0.33, "0 to 1.5 eV": 0.29}, "shares_at_the_fermi_level_percent": {"Al 3p": 55, "Sr 4d": 18, "Ir 5d": 14, "the rest": 13}, "states_at_the_fermi_level_per_eV_per_atom_of_its_element": {"Sr 4d": 0.43, "Ir 5d": 0.32, "Al 3p": 0.32}}, "structure": {"cell": {"a": 4.217, "b": 16.454, "c": 6.857}, "sites": [["Sr", "4c", 0, 0.3814, 0.25], ["Ir", "4c", 0, 0.7233, 0.25], ["Al", "4a", 0, 0, 0], ["Al", "4c", 0, 0.576, 0.25], ["Al", "8f", 0, 0.1927, 0.0552]], "relaxed_in": "r²SCAN", "starting_structure": "a calculated one from the Alexandria database"}, "ground_state": {"method": "r²SCAN", "program": "our DFT code", "energy_above_hull_meV_per_atom": 106, "magnetic_order": "none"}, "notes_on_the_results": {"notes": ["Within 1.5 eV of the Fermi level the density of states, per eV and atom and averaged over about 0.1 eV, is highest (0.64) at −0.50 eV. Within 1.5 eV of the Fermi level it is lowest (0.22) at +1.45 eV.", "The remaining notes are on the crystal's structure and ground state.", "Another structure of this formula, one built by analogy with a form of SrIrIn₄, in space group Pmma, lies 92 meV per atom below the crystal."]}, "run_times": {"this_property": ["Our DFT code, r²SCAN single point with density of states, 2 runs (12 atoms, 405 k-points, 2,560-point k-mesh for the density of states): 53 to 58 s each on 16 vCPUs (Intel Xeon).", "Of these, the runs added for the analysis of the shells (methods run: r²SCAN) used 15 vCPU-minutes.", "Of these, the runs added for the analysis of the Fermi level (methods run: r²SCAN) used 14 vCPU-minutes.", "A calculation may also rest on runs that weren't added for it."]}}